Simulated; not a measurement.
{"formula": "Li2SO4", "space_group": "P2_1/c", "property": "lattice thermal conductivity", "of": {"temperature_K": 300}, "method": {"name": "the phonons' Boltzmann equation with three-phonon, four-phonon and isotope scattering, and wave-like tunnelling between branches, on forces from r²SCAN", "program": "The DFT code, and phono3py 4.13, with our own scripts for the force constants, the four-phonon rates and the isotopes' scattering", "known_error": "In our test of r²SCAN near 300 K on 44 crystals that are bonded in three dimensions, it lay typically 13% above single crystals' measured values and 50% above polycrystals', and one in ten was off by a factor of 2. Our first tests had four-phonon rates from the quartic constants alone. With this record's method, on r²SCAN's or r²SCAN+rVV10's forces from the DFT code, 68 crystals' conductivities near 300 K lay a median of 12% above their measured values, and missed them by a factor of 1.3 on average. Most of those have no molecular ion."}, "notes": ["The conductivity is a mean over directions, for the perfect lattice as it is at 0 K, whether or not that survives to this temperature.", "The force constants were fitted to the forces in 70 randomly displaced supercells, with Born charges found by perturbation theory with r²SCAN.", "The strongest bonds set the cubic forces' share, which says little of a loosely held atom.", "The carriers' medians are weighted by the heat that each mode carries, and that of the free path needn't be the product of the other two. These medians follow whichever modes still carry the heat, so more scattering can raise them.", "Branches are counted from the lowest at each wavevector.", "The phonons' mesh has 225 wavevectors, and a listed mode's share of the heat is that of all its equivalent wavevectors together. The modes nearest Γ also stand for the longer waves that the mesh misses, so their shares, and those of the lowest frequencies, depend on the mesh. The four-phonon rates are sampled at random, so the lifetime and share of a mode that is scattered mostly that way can be far off.", "Tunnelling between branches is in the conductivity, and is left out of the shares of the heat and of the medians.", "An element's sites are numbered in the order in which the structure lists them.", "Wavevectors q are in the reciprocal axes of the conventional cell.", "The remaining notes are on the crystal's structure and ground state.", "The gap in r²SCAN is typically 20 to 30% too narrow, by our tests."], "caution": "The crystal's structure or ground state is in some doubt; see the notes after the results.", "structure": {"cell": {"a": 8.441, "b": 4.949, "c": 8.208, "beta": 107.82}, "sites": [["Li", "4e", 0.1199, 0.0708, 0.2998], ["Li", "4e", 0.3713, 0.0762, 0.0621], ["S", "4e", 0.248, 0.5649, 0.1866], ["O", "4e", 0.1003, 0.0521, 0.7224], ["O", "4e", 0.2247, 0.6409, 0.6577], ["O", "4e", 0.2718, 0.0646, 0.5335], ["O", "4e", 0.3948, 0.5089, 0.3361]], "relaxed_in": "r²SCAN", "starting_structure": "a measured one from the Crystallography Open Database"}, "values": {"conductivity_W_per_m_K": 5.2, "conductivity_by_axis_W_per_m_K": {"a": 4.6, "b": 6.5, "c": 4.8}, "principal_conductivities_W_per_m_K": [4.2, 4.9, 6.5], "isotopically_pure_conductivity_W_per_m_K": 5.3, "conductivity_in_100_nm_grains_W_per_m_K": 3.8, "conductivity_by_axis_within_one_100_nm_grain_W_per_m_K": {"a": 3.3, "b": 4.8, "c": 3.3}, "frequency_below_which_heat_is_carried_in_100_nm_grains_cm-1": {"50%": 72, "90%": 167}, "percent_of_heat_by_the_lowest_three_branches_in_100_nm_grains": 62, "lattice_thermal_diffusivity_mm2_per_s": 2.3, "isochoric_heat_capacity_MJ_per_m3_K": 2.27, "heat_carriers": {"median_free_path_nm": 33, "median_speed_km_per_s": 2.7, "median_lifetime_ps": 11, "percent_of_heat_capacity_that_carries_half_the_heat": 1.2}, "frequency_below_which_heat_is_carried_cm-1": {"50%": 59, "90%": 148}, "percent_of_heat_by_frequency_cm-1": {"0 to 40": 22, "40 to 60": 29, "60 to 80": 17, "80 to 100": 11, "100 to 120": 5, "120 to 140": 5, "140 to 160": 3, "160 to 180": 2, "180 to 200": 2, "over 200": 4}, "percent_of_heat_by_branch": {"1": 24, "2": 29, "3": 18, "4": 4, "5": 2, "6": 2, "7 to 84": 20}, "modes_that_carry_the_most_heat": [{"branch": 2, "at": "q = (0, 1/9, 0)", "equivalent_wavevectors": 2, "frequency_cm-1": 24, "speed_km_per_s": 3.4, "lifetime_ps": 59, "percent_of_heat": 2.6}, {"branch": 3, "at": "q = (0, 1/9, 0)", "equivalent_wavevectors": 2, "frequency_cm-1": 44, "speed_km_per_s": 5.6, "lifetime_ps": 19, "percent_of_heat": 2.4}, {"branch": 3, "at": "q = (0, 1/9, 1/5)", "equivalent_wavevectors": 4, "frequency_cm-1": 59, "speed_km_per_s": 4.7, "lifetime_ps": 14, "percent_of_heat": 2.2}, {"branch": 3, "at": "q = (0, 0, 1/5)", "equivalent_wavevectors": 2, "frequency_cm-1": 42, "speed_km_per_s": 4.7, "lifetime_ps": 19, "percent_of_heat": 1.9}, {"branch": 3, "at": "q = (1/5, 1/9, 0)", "equivalent_wavevectors": 4, "frequency_cm-1": 58, "speed_km_per_s": 4.7, "lifetime_ps": 11, "percent_of_heat": 1.8}, {"branch": 3, "at": "q = (1/5, 0, −1/5)", "equivalent_wavevectors": 2, "frequency_cm-1": 51, "speed_km_per_s": 4.9, "lifetime_ps": 17, "percent_of_heat": 1.8}, {"branch": 2, "at": "q = (0, 0, 1/5)", "equivalent_wavevectors": 2, "frequency_cm-1": 25, "speed_km_per_s": 2.8, "lifetime_ps": 49, "percent_of_heat": 1.7}, {"branch": 1, "at": "q = (1/5, 1/9, 0)", "equivalent_wavevectors": 4, "frequency_cm-1": 32, "speed_km_per_s": 3.0, "lifetime_ps": 27, "percent_of_heat": 1.7}], "heat_capacity_weighted_anharmonic_linewidth_percent_of_frequency": 1.8, "cubic_forces_at_classical_thermal_displacements_percent_of_harmonic": 14, "four_phonon_percent_of_heat_carrying_phonons_scattering": 16, "tunnelling_percent_of_conductivity": 7}, "ground_state": {"method": "r²SCAN", "program": "dft", "energy_above_hull_meV_per_atom": 0, "magnetic_order": "none"}, "notes_on_the_results": {"notes": ["The isotopes' scattering is by Tamura's formula, with each atom's density of modes from our own sum over 11,904 wavevectors, in place of phono3py's widths.", "The four-phonon rates are our own sum of the golden rule. Beside the quartic constants, their amplitude has the cubic ones in second order, which cancel much of the quartic term where stiff bonds swing.", "Resonances, which the three-phonon rates already count, are subtracted from the four-phonon ones, and a rate that then falls below zero is set to zero.", "The direction of the lowest principal value lies 29° from the normal to b and c.", "The conductivity would be 19% higher without four-phonon scattering, and unchanged in the relaxation-time approximation.", "Our own correction for the longest sound waves, which phono3py's mesh samples poorly, gives 14% of the conductivity.", "The grains' walls are taken to scatter every phonon. The conductivity in grains includes 0.37 W/(m K) of tunnelling, which was calculated again with the walls' scattering added to the modes' widths. The values by axis within one grain include tunnelling.", "Tunnelling isn't calculated again for the mean values without four-phonon scattering and with one isotope of each element, but is held at 0.37 W/(m K).", "By the fitted force constants, the lowest optical mode at Γ is 75 cm⁻¹, with 69% of its kinetic energy on O (30% on O3 and 15% on O4) and 24% on S; and the lowest mode of the waves that double the cell, at q = (1/2, 0, 0), is 44 cm⁻¹, moving the atoms mostly along b, with 59% of its kinetic energy on O (16% on O3 and 16% on O1), 29% on S and 12% on Li. A mode can be low because its atoms are heavy, so these shares needn't show which atom is held most loosely.", "A separate calculation of its harmonic spectrum, by frozen waves, found no imaginary mode at its own wavevectors.", "The remaining notes are on the crystal's structure and ground state.", "Only estimates put some other structures of this formula higher, so one may still be lower. They rest partly on a stored DFT result in the DFT code's r²SCAN+rVV10, shifted by a fit to the scale of the DFT code's r²SCAN, and partly on a structure that a learned potential relaxed, and DFT didn't."]}, "run_times": {"this_property": ["Drawing of randomly displaced supercells: 4 s on 4 vCPUs (AMD EPYC).", "r²SCAN single point, 74 runs: from 6 s (84 atoms, 4 k-points) to 19 s (140 atoms, 4 k-points) on 16 vCPUs (AMD EPYC), summing to 14 min.", "r²SCAN DFPT permittivity and Born charges with their ground state (28 atoms, 32 k-points, further k-points of its own for the field's response): 15 s on 16 vCPUs (AMD EPYC).", "phono3py and our own script, phonon Boltzmann transport with three-phonon scattering and randomly sampled four-phonon processes, after a fit of force constants to given forces (28 atoms, 225 three-phonon q-points): 14 min on 16 vCPUs (AMD EPYC).", "Together these used 7.4 vCPU-hours."]}}